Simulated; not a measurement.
{"material": "amorphous Ta₂O₅", "defect": "interstitial B", "method": "These results are calculated by density functional theory, in the hybrid HSE06 unless a key names another functional. The film is modelled by 6 periodic cells, with no surface, which were chosen from 8 for a low energy and a wide gap. First the learned potential PET-MAD-S 1.6 quenched them from the melt at about 70 K/ps, with springs to keep hot anions from pairing. r²SCAN then aged each by keeping whichever of over 100 local disturbances lowered it, and r²SCAN+rVV10 relaxed it to zero stress. Plain r²SCAN then relaxed its atoms once more. Each site is a random hollow of a cell. The film only relaxes about the defect, and isn't melted or annealed with it, so an impurity that was there during growth may be bonded otherwise. The search can move the defect by a bond or more, and to another place at each charge. Our plane-wave PAW DFT code relaxed each charge at fixed volume and spin, first in r²SCAN (500 eV) from distorted starts and from the neighbouring charges' structures, and then in HSE06 (450 eV) from the best of those, at Γ. Spin–orbit coupling and zero-point motion are left out. Charged cells have Kumagai and Oba's correction, and vertical levels that of Gake et al., both in our own code, with the film's dielectric constants from perturbation theory in r²SCAN, at Γ in one to three of its cells.", "known_error": "In our tests, mostly on vacancies, H and main-group guests in oxides and nitrides, a site's thermodynamic level in HSE06 moved by 0.05 eV in VASP at the same structures (root mean square), by 0.2 in a cell four times as large, and by 0.2 with 60% more starts, which moved a mean of six sites by 0.1. Most hardly moved, and a few by 1 eV or more. Those starts moved HSE06's vertical levels by 0.4 eV, and formation energies in both HSE06 and r²SCAN by 0.2, apart from two sites in Si₃N₄. Where we compared them, HSE06's gaps of such cells lay from about 1.5 eV under measured ones (SiO₂ and AlN) to about 1 over (Nb₂O₅), so whether a level near an edge is in a real film's gap isn't settled.", "check_against_measurements": "In HSE06, eleven vertical levels in amorphous oxides were 0.9 eV from measured absorption, photoemission and detrapping energies (root mean square), which misses our bar of 0.6, though an absorption also has the attraction that these leave out. The error in a change was 1.2 eV, against 2.1 for predicting none. HSE06's thermodynamic levels in two silicate glasses failed against redox potentials in melts: under 80% of pairs were in order, and changes were worse than predicting none. A melt compensates each charge and these cells don't, and the errors follow the defect's charge, by about 1 eV for each unit.", "definitions": "A level is the Fermi level at which two relaxed charges are equal in energy, whatever barrier lies between them. A vertical level keeps the atoms of its first charge, and has no attraction between electron and hole. Each method's edges are its own highest filled and lowest empty levels of the same cell with nothing added. They can be tail states, and they and the film's own traps can lie on the miscoordinated atoms that a fast quench leaves. U is the level at which a charge gains an electron less that at which it loses one. It is given only at sites where every carrier is on or beside the defect, and the spin on the B changes in both steps with no bond between anions made or broken, so its mean needn't be the difference of the mean levels. A carrier counts as spread if under about half of it lies in a sphere of 15 atoms' volume. So small a cell can't hold a shallow, hydrogen-like state. A state with no unpaired electron is spin-restricted. Each method has its own state of each charge, which is the lowest that it found, except that one with a spread carrier has to be 0.7 eV lower to count, and one with a carrier trapped elsewhere 0.5 eV. Charges that weren't tried can be lower, as the film itself can trap further carriers. A bond is any contact within 0.45 Å of the covalent radii's sum that no third atom bridges at over 80°. Formation energies have the Fermi level at the method's own valence edge, and exchange atoms with α-rhombohedral B. They leave out what the glass itself gained, where undoing the defect shows a gain. If the B held all the change, its formal valence would be the charge. An atom's spin or share is that in its Voronoi cell.", "charges_tried": ["+3", "+2", "+1"], "site": "2 of 6", "place_angstrom": [4.98, 3.35, 0.56], "the_host_cells_atoms_by_number_of_bonds_in_r2scan": {"O": {"2": 39, "3": 36}, "Ta": {"5": 3, "6": 19, "7": 7, "8": 1}}, "structure_before_relaxing_made_from_the_r2scan_host": {"lattice_angstrom": [[10.972, 0.326, 0.178], [0.326, 10.692, 0.306], [0.178, 0.302, 11.403]], "positions_angstrom": {"O1": [9.12, 1.11, 5.41], "O2": [6.64, 9.66, 9.04], "O3": [6.94, 6.23, 7.43], "O4": [2.41, 11.3, 6.2], "O5": [-0.69, 6.85, 5.86], "O6": [0.71, 10.57, 8.87], "O7": [4.7, 2.61, 10.35], "O8": [5.0, 7.22, 8.99], "O9": [5.05, 10.96, 4.93], "O10": [4.13, 5.21, 5.41], "O11": [1.78, 2.2, 9.85], "O12": [7.24, 2.14, 0.61], "O13": [6.12, 8.64, 3.87], "O14": [2.3, 6.56, 7.61], "O15": [3.1, 6.68, 10.69], "O16": [1.21, -0.17, 0.06], "O17": [9.2, 5.9, 4.28], "O18": [11.85, 8.94, 10.78], "O19": [10.72, 2.73, 11.84], "O20": [6.11, 3.66, 3.48], "O21": [3.36, 7.73, 4.37], "O22": [10.75, 1.38, 3.61], "O23": [0.74, 7.41, 3.54], "O24": [1.09, 4.45, 0.43], "O25": [10.9, 8.22, 8.24], "O26": [6.83, 5.93, 4.72], "O27": [7.34, 10.65, 6.46], "O28": [9.76, 2.86, 9.66], "O29": [2.49, 4.42, 9.53], "O30": [5.36, 8.13, 11.57], "O31": [5.08, 6.54, 2.51], "O32": [4.83, 9.87, 7.11], "O33": [9.37, 0.71, 1.64], "O34": [8.5, 4.32, 6.14], "O35": [7.92, 8.31, 6.05], "O36": [9.06, 9.84, 4.25], "O37": [0.17, 4.16, 8.31], "O38": [1.68, 2.04, 1.8], "O39": [10.62, 2.53, 6.91], "O40": [9.73, 5.13, 11.0], "O41": [7.64, 4.14, 8.94], "O42": [5.32, 7.67, 6.09], "O43": [-1.21, 10.54, 10.7], "O44": [2.3, 7.06, 1.43], "O45": [9.37, 5.84, 7.84], "O46": [1.03, 5.11, 5.94], "O47": [9.27, 8.24, 10.52], "O48": [0.05, 4.51, 2.79], "O49": [8.17, 2.11, 7.61], "O50": [3.13, 0.96, 8.37], "O51": [4.05, 9.06, 2.14], "O52": [7.53, 6.54, 10.31], "O53": [1.52, 9.93, 2.88], "O54": [2.13, 5.14, 3.78], "O55": [3.35, 3.11, 3.4], "O56": [2.87, 3.1, 7.06], "O57": [10.34, 6.9, 1.13], "O58": [4.72, 1.64, 1.7], "O59": [1.23, 2.74, 4.7], "O60": [5.44, 5.37, 10.97], "O61": [3.26, 9.29, 9.56], "O62": [6.61, 10.23, 1.36], "O63": [3.38, 4.55, 1.39], "O64": [5.05, 10.72, 10.9], "O65": [4.38, 2.5, 5.35], "O66": [4.72, 4.62, 8.47], "O67": [7.19, 1.25, 9.94], "O68": [7.52, 7.62, 1.45], "O69": [7.94, 5.13, 1.75], "O70": [11.21, 10.17, 6.13], "O71": [0.66, 6.06, 9.71], "O72": [6.82, 1.14, 3.43], "O73": [8.72, 3.01, 3.49], "O74": [9.09, 10.19, 8.16], "O75": [5.35, 1.66, 7.69], "Ta76": [2.46, 8.34, 2.86], "Ta77": [4.45, 6.31, 12.17], "Ta78": [7.82, 4.61, 3.48], "Ta79": [5.12, 9.08, 9.89], "Ta80": [0.24, 5.82, 4.24], "Ta81": [0.33, 6.09, 7.58], "Ta82": [2.77, 3.79, 5.21], "Ta83": [5.98, 8.61, 1.94], "Ta84": [0.95, 6.64, -0.04], "Ta85": [8.39, 6.34, 6.15], "Ta86": [1.78, 3.88, 2.24], "Ta87": [0.42, 0.71, 1.55], "Ta88": [5.6, 1.16, 0.05], "Ta89": [11.29, 4.23, 10.46], "Ta90": [8.83, 1.56, -0.27], "Ta91": [9.37, 9.85, 6.15], "Ta92": [8.78, 6.74, 11.74], "Ta93": [8.68, 1.03, 3.46], "Ta94": [0.26, 1.14, 5.36], "Ta95": [10.26, 9.46, 9.58], "Ta96": [5.11, 2.06, 3.51], "Ta97": [3.45, 2.87, 8.94], "Ta98": [7.32, 11.47, 8.37], "Ta99": [3.45, 6.04, 8.92], "Ta100": [6.5, 5.53, 9.11], "Ta101": [6.09, 9.38, 5.7], "Ta102": [3.84, 0.93, 6.44], "Ta103": [4.97, 6.63, 4.59], "Ta104": [2.15, 10.82, 9.91], "Ta105": [9.28, 3.69, 7.79], "B106": [4.98, 3.35, 0.56]}}, "gap_in_hse06_ev": 4.84, "gap_in_r2scan_ev": 3.73, "levels": [{"charges": "+3/+2", "above_valence_edge_in_hse06_ev": 3.9, "below_conduction_edge_in_hse06_ev": 0.94, "above_valence_edge_in_r2scan_ev": 3.19, "notes_on_hse06": ["Here the spin changes on the atoms beside the B, and hardly on the B itself."]}, {"charges": "+2/+1", "above_valence_edge_in_hse06_ev": 3.68, "below_conduction_edge_in_hse06_ev": 1.17, "above_valence_edge_in_r2scan_ev": 2.89, "notes_on_hse06": ["Here the spin changes on the atoms beside the B, and hardly on the B itself."]}, {"charges": "+3/+1", "above_valence_edge_in_hse06_ev": 3.79, "below_conduction_edge_in_hse06_ev": 1.06, "above_valence_edge_in_r2scan_ev": 3.04}], "vertical_levels": [{"from_charge": "+2", "to_charge": "+3", "above_valence_edge_in_hse06_ev": 2.52, "below_conduction_edge_in_hse06_ev": 2.32}, {"from_charge": "+1", "to_charge": "+2", "above_valence_edge_in_hse06_ev": 2.3, "below_conduction_edge_in_hse06_ev": 2.54}], "states_in_hse06": [{"charge": "+3", "unpaired_electrons": 0, "lowest_of_the_charges_tried_at_fermi_levels": "below 3.79 eV", "formation_energy_in_r2scan_ev": -8.04, "correction_included_in_hse06_ev": 0.63, "bonds_of_the_added_B": "O at 1.45, O at 1.48, O at 1.49, O at 1.50 Å", "other_minima": [{"uncorrected_energy_over_this_in_hse06_ev": 0.41, "unpaired_electrons": 0}], "unpaired_electrons_tried_in_either_method": [0], "starts": {"HSE06": 2, "r²SCAN": 10}, "largest_force_ev_per_angstrom": 0.026, "relaxed_positions_of_atoms_that_moved_over_0.15_angstrom": {"O2": [6.52, 9.78, 8.98], "O3": [7.11, 6.46, 7.51], "O4": [2.18, 10.49, 5.68], "O5": [-0.61, 6.71, 5.86], "O7": [4.79, 3.05, 10.71], "O8": [4.99, 7.41, 8.94], "O9": [4.92, 10.91, 4.73], "O11": [2.08, 2.31, 9.73], "O12": [7.31, 2.0, 0.76], "O13": [5.96, 8.61, 3.85], "O15": [3.1, 7.01, 10.67], "O16": [1.25, -0.05, -0.1], "O25": [10.86, 8.06, 8.33], "O27": [7.18, 10.74, 6.53], "O29": [3.17, 4.5, 9.99], "O30": [5.59, 8.09, 11.46], "O31": [5.15, 6.37, 2.52], "O32": [4.69, 9.97, 6.97], "O44": [2.22, 6.58, 1.58], "O46": [1.04, 4.94, 5.89], "O48": [0.17, 4.28, 2.89], "O50": [2.92, 1.17, 7.82], "O51": [3.9, 8.35, 1.73], "O52": [7.46, 6.45, 10.52], "O53": [1.7, 9.87, 2.68], "O56": [2.92, 3.75, 7.27], "O59": [1.79, 2.2, 5.33], "O60": [5.18, 5.48, 10.85], "O61": [3.3, 9.54, 9.48], "O62": [6.43, 10.24, 1.45], "O63": [3.57, 4.43, 0.98], "O64": [5.04, 10.92, 10.89], "O65": [4.29, 2.42, 5.47], "O66": [4.91, 4.82, 8.37], "O68": [7.61, 7.73, 1.59], "O70": [10.94, 10.13, 6.37], "O71": [0.8, 5.87, 9.7], "O75": [5.31, 1.95, 8.17], "Ta76": [2.32, 8.15, 2.91], "Ta77": [4.33, 6.69, 12.28], "Ta86": [1.89, 3.93, 2.14], "Ta89": [11.11, 4.2, 10.49], "Ta91": [9.09, 9.96, 6.19], "Ta94": [0.18, 0.91, 5.35], "Ta97": [3.68, 2.92, 8.7], "Ta98": [7.21, 11.61, 8.46], "Ta99": [3.58, 6.16, 8.94], "Ta102": [3.32, 0.72, 5.95], "Ta104": [2.18, 11.05, 9.75], "B106": [4.06, 4.05, -0.37]}}, {"charge": "+2", "unpaired_electrons": 1, "carriers": "on or beside the defect", "formation_energy_in_r2scan_ev": -4.85, "correction_included_in_hse06_ev": 0.34, "bonds_of_the_added_B": "O at 1.44, O at 1.47, O at 1.48, O at 1.50 Å", "atoms_with_most_spin": [{"atom": "Ta77", "spin": 0.67, "from_the_added_atom_angstrom": 2.6, "bonds": "O at 1.94, O at 2.03, O at 2.04, O at 2.06, O at 2.12, O at 2.16 Å"}], "other_minima": [{"uncorrected_energy_over_this_in_hse06_ev": 0.38, "unpaired_electrons": 1}], "unpaired_electrons_tried_in_either_method": [1], "starts": {"HSE06": 2, "r²SCAN": 19}, "largest_force_ev_per_angstrom": 0.015, "relaxed_positions_of_atoms_that_moved_over_0.15_angstrom": {"O3": [7.12, 6.43, 7.52], "O4": [2.19, 10.48, 5.56], "O5": [-0.61, 6.69, 5.86], "O7": [4.75, 2.89, 10.61], "O9": [4.96, 10.88, 4.72], "O10": [4.26, 5.14, 5.36], "O11": [2.13, 2.2, 9.71], "O16": [1.2, -0.07, -0.12], "O25": [10.85, 8.07, 8.31], "O27": [7.2, 10.72, 6.52], "O29": [3.16, 4.39, 9.92], "O32": [4.67, 9.93, 6.96], "O44": [2.3, 6.9, 1.48], "O45": [9.46, 5.71, 7.79], "O46": [1.08, 4.94, 5.87], "O48": [0.17, 4.25, 2.88], "O50": [2.9, 1.1, 7.77], "O52": [7.37, 6.53, 10.53], "O53": [1.42, 9.82, 2.69], "O56": [2.93, 3.72, 7.25], "O59": [1.79, 2.18, 5.33], "O60": [5.22, 5.26, 10.81], "O61": [3.3, 9.48, 9.47], "O63": [3.54, 4.2, 0.92], "O64": [5.05, 10.88, 10.88], "O65": [4.3, 2.39, 5.45], "O66": [4.95, 4.77, 8.32], "O70": [10.96, 10.13, 6.34], "O71": [0.76, 5.91, 9.71], "O75": [5.31, 1.85, 8.12], "Ta77": [4.39, 6.43, 12.24], "Ta86": [1.89, 3.86, 2.13], "Ta89": [11.07, 4.28, 10.51], "Ta91": [9.12, 9.94, 6.16], "Ta92": [8.71, 6.87, 11.83], "Ta94": [0.18, 0.92, 5.33], "Ta97": [3.69, 2.81, 8.65], "Ta102": [3.33, 0.68, 5.89], "Ta104": [2.17, 10.98, 9.74], "B106": [4.05, 3.88, -0.44]}}, {"charge": "+1", "unpaired_electrons": 0, "carriers": "on or beside the defect", "lowest_of_the_charges_tried_at_fermi_levels": "above 3.79 eV", "formation_energy_in_r2scan_ev": -1.96, "correction_included_in_hse06_ev": 0.13, "bonds_of_the_added_B": "O at 1.44, O at 1.44, O at 1.47, O at 1.51 Å", "other_minima": [{"uncorrected_energy_over_this_in_hse06_ev": 0.24, "unpaired_electrons": 0}], "unpaired_electrons_tried_in_either_method": [0, 2], "starts": {"HSE06": 2, "r²SCAN": 31}, "largest_force_ev_per_angstrom": 0.03, "relaxed_positions_of_atoms_that_moved_over_0.15_angstrom": {"O3": [7.13, 6.44, 7.53], "O4": [2.2, 10.47, 5.52], "O5": [-0.63, 6.7, 5.87], "O7": [4.85, 2.82, 10.49], "O9": [4.99, 10.86, 4.69], "O10": [4.28, 5.1, 5.4], "O11": [2.22, 2.1, 9.72], "O13": [6.04, 8.5, 3.89], "O14": [2.33, 6.42, 7.67], "O16": [1.19, -0.09, -0.11], "O25": [10.86, 8.08, 8.28], "O29": [3.19, 4.29, 9.89], "O31": [4.97, 6.44, 2.52], "O32": [4.69, 9.89, 6.92], "O38": [1.77, 2.12, 1.68], "O40": [9.56, 5.19, 11.01], "O44": [2.29, 7.23, 1.39], "O45": [9.46, 5.69, 7.8], "O46": [1.04, 4.92, 5.9], "O48": [0.22, 4.43, 2.81], "O50": [2.9, 1.04, 7.74], "O52": [7.34, 6.56, 10.52], "O56": [2.94, 3.68, 7.26], "O59": [1.8, 2.17, 5.32], "O60": [5.2, 5.24, 10.8], "O61": [3.31, 9.41, 9.47], "O63": [3.65, 3.96, 0.84], "O65": [4.3, 2.36, 5.43], "O66": [4.97, 4.75, 8.29], "O70": [10.97, 10.12, 6.31], "O75": [5.33, 1.76, 8.06], "Ta77": [4.16, 6.22, 12.33], "Ta86": [2.02, 4.05, 2.14], "Ta87": [0.55, 0.8, 1.47], "Ta89": [11.05, 4.32, 10.53], "Ta91": [9.13, 9.92, 6.12], "Ta92": [8.68, 6.89, 11.81], "Ta94": [0.19, 0.92, 5.32], "Ta97": [3.71, 2.71, 8.62], "Ta99": [3.6, 5.97, 8.92], "Ta102": [3.35, 0.65, 5.87], "Ta104": [2.18, 10.91, 9.77], "B106": [4.12, 3.78, -0.51]}}]}